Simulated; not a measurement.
{"formula": "Pt2AuGa4", "space_group": "C2/m", "property": "orbital make-up of the electronic states", "method": {"name": "r²SCAN, with Löwdin's projections of the states", "program": "our DFT code", "known_error": "In our tests on 61 crystals, our DFT code and VASP agreed within 0.05 eV on a centre and 1 point on a share nine times in ten, but another choice of orbitals often changes a share by 10 to 60% of itself, and typically moves a centre by 0.1 eV, or by 0.3 for an early metal's d and 0.7 for a metal's p."}, "notes": ["Our DFT code projects the states on free atoms' orbitals, made orthogonal by Löwdin's method, and our own script averages over energy, so counts and shares are approximate.", "A shell's centre is the mean energy of the middle 80% of its filled states, over all its element's atoms, and its marks are the means around their 10% and 90% points. Its count includes its share of the bonds, so a formally empty shell has one too.", "Energies are from the Fermi level, and states are counted down to −12 eV, or −17 for Ga 4s and Ga 4p. A shell may have gaps between its marks, so its centre is a mean and needn't be a level. Weight in a distant band can pull a mark far out, and the centre too.", "Densities of states are of both spins, and are converged to about 5%, except beside narrow peaks and in dips. Those at the Fermi level are averaged over about 0.1 eV, so beside a steep edge they take in its tail.", "The rest of the states lies in shells that aren't named, such as most elements' outer s, or in no orbital, as between the atoms. Most metals' empty p shells aren't projected on, so their neighbours' counts and shares take in part of that weight.", "These states are calculated without spin–orbit coupling, which would split Au 5d and Pt 5d."], "values": {"filled_shells": {"Pt 5d": {"electrons_per_atom": 8.9, "centre_eV": -3.92, "lower_mark_eV": -6.1, "upper_mark_eV": -2.4}, "Au 5d": {"electrons_per_atom": 9.5, "centre_eV": -5.11, "lower_mark_eV": -6.6, "upper_mark_eV": -3.4}, "Ga 4s": {"electrons_per_atom": 1.2, "centre_eV": -6.62, "lower_mark_eV": -9.7, "upper_mark_eV": -1.5}, "Ga 4p": {"electrons_per_atom": 2.0, "centre_eV": -4.0, "lower_mark_eV": -8.3, "upper_mark_eV": -0.6}}, "states_at_the_fermi_level_per_eV_per_atom": 0.34, "mean_states_per_eV_per_atom_in_ranges_from_the_fermi_level": {"−1.5 to 0 eV": 0.32, "−0.3 to 0 eV": 0.32, "0 to 0.3 eV": 0.36, "0 to 1.5 eV": 0.31}, "shares_at_the_fermi_level_percent": {"Ga 4p": 59, "Pt 5d": 18, "Ga 4s": 12, "Au 5d": 3, "the rest": 7}, "states_at_the_fermi_level_per_eV_per_atom_of_its_element": {"Pt 5d": 0.21, "Au 5d": 0.08, "Ga 4s": 0.073, "Ga 4p": 0.36}}, "structure": {"cell": {"a": 6.836, "b": 3.919, "c": 9.496, "beta": 103.92}, "sites": [["Pt", "4i", 0.0991, 0, 0.2985], ["Au", "2a", 0, 0, 0], ["Ga", "4i", 0.1931, 0, 0.5816], ["Ga", "4i", 0.385, 0, 0.1605]], "relaxed_in": "r²SCAN", "starting_structure": "a calculated one from the Alexandria database"}, "ground_state": {"method": "r²SCAN", "program": "our DFT code", "energy_above_hull_meV_per_atom": 17, "magnetic_order": "none"}, "notes_on_the_results": {"notes": ["Within 1.5 eV of the Fermi level the density of states, per eV and atom and averaged over about 0.1 eV, is highest (0.42) at −0.50 eV. Within 1.5 eV of the Fermi level it is lowest (0.23) at −1.35 eV.", "The remaining notes are on the crystal's structure and ground state.", "The crystal's structure is within 0.1 Å of space group R-3m."]}, "run_times": {"this_property": ["Our DFT code, r²SCAN single point with density of states (7 atoms, 11×11×11 k-mesh, 20×20×20 k-mesh for the density of states): 69 s on 16 vCPUs (AMD EPYC)."]}}